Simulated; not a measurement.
{"step": "Rh(acac)(CO)2* → Rh(acac)(CO)* + CO*", "covered_by": "C2H5*, 8 in the cell, or 5.1 a nm²", "abbreviations": {"acac": "acetylacetonate, C5H7O2"}, "face": "Rh(111)", "about": "Part of a network of reactions for the thermal atomic layer deposition of Rh on itself. The slab was cut from the crystal at rev-vdW-DF2's lattice (a = 3.811 Å), and is 6.6 Å thick, with its lowest 50% of atoms held. In rev-vdW-DF2's tests of this slab with Cl, CO and an adatom, a finer k-mesh than the energies' moved an energy of adsorption by up to 0.01 eV (0.6%), a wider cell (where the site was the same) by 0.04 eV (2.1%), and more held layers by 0.06 eV (3.0%), where the percentages are of those energies' mean size. The clean slab has no moment in rev-vdW-DF2, but r²SCAN+rVV10 has a magnetic state that is 3 meV an atom lower, which isn't used.", "method": "Plane-wave PAW DFT in our DFT code. rev-vdW-DF2 made the structures and vibrations, from starts that learned potentials proposed, and r²SCAN+rVV10, optB88-vdW and RPBE are single points on those structures. optB88-vdW is close kin to rev-vdW-DF2, so their agreement shows little. RPBE has no dispersion, so it binds large fragments too weakly, to the slab and to each other. A star marks what is adsorbed. Energies are electronic, with no zero-point energy unless they say so. PET-MAD ran with D3 dispersion. The slab is Rh100, with its lowest 50 atoms held, in a cell of 1.57 nm² by 27.5 Å, with a dipole correction. Its k-mesh is 2×2 shifted for structures and 3×3 for energies, which are extrapolated from a Gaussian smearing of 0.2 eV. Each energy had a search for lower electronic states. rev-vdW-DF2's also tested for a magnet, and the other methods have spin only where it found one. In a bond or a structure the slab's atoms are marked (s) and the layer's (l), and z is from the slab's highest atom under the layer alone. Atoms count as bonded within 1.22 times the sum of their covalent radii plus 0.1 Å, and hollows of different stacking aren't told apart. Wavenumbers are with the slab held still, so by the reduced mass the stretch of a bond to one of its atoms is too low, by up to about half where that atom is much the lighter. The layer is held still too, so the stretch of a heavy atom's bond to one of its light atoms can be several times too low. The layer's copies are spectators, and whatever the equation names is added to them. Every structure has that same count, which stay whole on the slab but are arranged anew, and its energy is taken against the layer alone, as its own search arranged it, which needn't be the lowest way. What is added can squeeze the spectators into the rest of a small cell, which can cost more than on a wide face at this coverage. Only a metal atom that is added, bare or in a complex, may bond to spectators, and not if one of its ligands is their like. Any other bond to one counts as another species, and so as another step. Whether such a layer would form, or last at a process's temperature, isn't tested here. Each reactant and product is at its lowest found, in a cell of its own with the whole layer. But Rh(acac)(CO)2* was sought by landing the free molecule, so a lower form may lie behind a barrier. A path may pass through such a form, and the values still count from the given one.", "the_layer_alone_in_rev-vdW-DF2": {"copies_by_their_bonds": {"C to 1 Rh": 6, "C to 2 Rh; H to 1 Rh": 2}}, "search": "The learned potential PET-MAD began 18 scans and 40 guesses with the bonds half made, tried tops in 80 further arrangements of the spectators, and refined the lowest. DFT tried 1 of its lowest paths, and a lower one may exist. Moves between sites, of the spectators too, are taken to be faster than the step.", "known_errors": ["Against 15 barriers of small molecules on Ru, Rh, Ir and NiAl, derived from measurements (three are those of functionals that match molecular beams, one of them RPBE), the mean absolute error was 0.41 eV (46% of the mean size) in rev-vdW-DF2, 0.50 (55%) in r²SCAN+rVV10, 0.35 (39%) in optB88-vdW and 0.16 (18%) in RPBE. On average rev-vdW-DF2 put the 7 from the gas 0.56 eV (77%) too low, the 5 splittings on the surface 0.29 eV (31%) too low and the 3 recombinations 0.28 eV (22%) too high. In rev-vdW-DF2, 29 differences between them of over 0.2 eV (0.87 on average) were 58% off, and 86% had the right sign. So rev-vdW-DF2 missed our pass mark (0.2 eV and 25%, with differences under 50% off and 85% right in sign). RPBE met it. Trends between faces are barely tested. No measured case had a halogen, a precursor or a large ligand, or was on Mo or a silicide.", "In all 26 whole reactions that were checked against tabulated enthalpies (of metal halides, carbonyls and RuO₄), all four methods put the way from the gaseous precursor to the film too far uphill, by a mean 1.6 to 1.9 eV a molecule (47% to 57% of the mean size). Their spread doesn't show this error, and how it's shared among the steps is unknown.", "That check is of clean faces. Among spectators only two values were checked, water's binding among O on Ru and CO's barrier to burning among O on Rh (with 0.44 of a layer, against the measured 0.5), and the mean absolute error was 0.18 eV (20% of the mean size) in rev-vdW-DF2, 0.33 (37%) in r²SCAN+rVV10, 0.18 (21%) in optB88-vdW and 0.27 (30%) in RPBE. These are too few for a pass.", "A lower arrangement may exist. A fragment that is no step's reactant has seldom had such a start.", "Of 161 random states and tops on covered faces, a search twice as long from another seed found one lower by over 0.1 eV for 29 (18%), by 1.12 eV at most, and only a higher one for 25. It found one for 1 of the 2 that had none.", "In 14 random cases with no spin in the narrower cells, VASP's r²SCAN+rVV10 gave the saddles' heights over their two ends within 0.008 eV of this program's on average (1.0% of their mean size), and 0.04 eV at worst."], "outcome": "The top is a saddle that was converged on DFT's forces, with a negative curvature along its mode. DFT relaxations from its two sides gave the structures before and after it. Those could stop at 0.05 eV/Å, so either may be a shelf and no true minimum.", "top_above_the_reactants_eV": {"covered": {"rev-vdW-DF2": 0.28, "r²SCAN+rVV10": 0.28, "optB88-vdW": 0.27, "RPBE": 0.3, "range": "0.03 eV, 11% of their mean size (0.01 eV without RPBE)"}, "clean": {"rev-vdW-DF2": 0.24, "r²SCAN+rVV10": 0.23, "optB88-vdW": 0.25, "RPBE": 0.24}}, "top_above_the_free_molecule_eV": {"covered": {"rev-vdW-DF2": -1.37, "r²SCAN+rVV10": -1.95, "optB88-vdW": -1.39, "RPBE": 1.76, "range": "3.71 eV, 229% of their mean size (0.58 eV without RPBE)", "signs": "differ, but only by RPBE's"}, "clean": {"rev-vdW-DF2": -3.03, "r²SCAN+rVV10": -3.71, "optB88-vdW": -3.02, "RPBE": -0.44}}, "rise_of_the_top_from_the_clean_face_eV": {"rev-vdW-DF2": 1.66, "r²SCAN+rVV10": 1.76, "optB88-vdW": 1.64, "RPBE": 2.2, "range": "0.56 eV, 31% of their mean size (0.12 eV without RPBE)", "signs": "agree"}, "entrance": "PET-MAD pressed the molecule through the layer onto the slab and lifted it off in several ways, and DFT relaxed only the highest point of the lowest one or two, with the height of its centre held and springs that keep its bonds from stretching far, which can raise it. A point whose layer then moved by over 0.8 Å is passed over, so the easiest way in may be lower. It lay 5.5 Å from the slab, and at 0.15 eV against the free molecule in rev-vdW-DF2. It was still 1.2 Å above the layer there, so that energy probably comes from bending the molecule or rearranging the layer, which weren't told apart. It may be a real cost of getting ready to bind, or may be the search's. The layer moved by up to 0.6 Å in that relaxation, so a point further in may lie higher.", "rates": {"about": "By transition-state theory, at kT/h over the highest in free energy of the top and the two sides, with no tunnelling, diffusion or count of equivalent paths. Where two fragments meet, a constant is per site, and is to be multiplied by both coverages. The adsorbate's atoms vibrate harmonically on a rigid slab, with imaginary modes and those under 50 cm⁻¹ raised to that, which understates the entropy of what is loosely bound. They leave out the layer's own vibrations and the entropy of its arrangements. The products apart have no energy here, so no rise to them is counted.", "°C": [200, 300, 400], "forward": {"rev-vdW-DF2_zero_point_change_to_the_top_eV": -0.02, "rev-vdW-DF2_prefactor_over_the_top_at_300_°C_per_s": "6.7e+12", "log10_rate_constant_per_s": {"rev-vdW-DF2": [10.0, 10.6, 10.9], "r²SCAN+rVV10": [10.1, 10.6, 11.0], "optB88-vdW": [10.1, 10.6, 11.0], "RPBE": [9.9, 10.4, 10.8], "range": [0.2, 0.2, 0.2], "range_without_RPBE": [0.1, 0.0, 0.1]}}, "from_the_gas": {"about": "Of an ideal gas that is trapped at every collision, and then either leaves or takes this step, on 15 sites a nm². It assumes a free way to where the path begins, which may be a ready hole in the layer, so the real chance may be orders of magnitude lower.", "collisions_per_site_and_s_at_10_Pa": [5000.0, 4600.0, 4200.0], "log10_chance_per_collision_if_the_way_in_is_free": {"rev-vdW-DF2": [0.0, 0.0, 0.0], "r²SCAN+rVV10": [0.0, 0.0, 0.0], "optB88-vdW": [0.0, 0.0, 0.0], "RPBE": [-25.9, -22.5, -20.1], "range": [25.9, 22.5, 20.1], "range_without_RPBE": [0.0, 0.0, 0.0]}}}, "in_rev-vdW-DF2": {"apart": {"Rh(acac)(CO)2*": "Rh to 3 Rh; C to 1 Rh (×2)"}, "along_the_path": {"before": {"eV_against_the_top_on_the_structures_mesh": -0.29, "parting_Rh1–C18_Å": 2.02, "bonded": "Rh to 3 Rh; C to 1 Rh (×2)"}, "top": {"eV_against_the_top_on_the_structures_mesh": 0.0, "parting_Rh1–C18_Å": 2.58, "bonded": "Rh to 3 Rh; C to 1 Rh; C to 2 Rh"}, "after": {"eV_against_the_top_on_the_structures_mesh": -0.45, "parting_Rh1–C18_Å": 3.1, "bonded": "Rh to 3 Rh; C to 1 Rh; C to 3 Rh"}}, "at_the_top": {"bonds_to_the_slab_Å": {"Rh1–Rh(s)": [2.61, 2.68, 2.69], "C16–Rh(s)": [1.95], "C18–Rh(s)": [1.86, 2.5]}, "own_bonds_Å": {"C2–C6": 1.51, "Rh1–O7": 2.06, "C6–O7": 1.28, "C6–C8": 1.41, "C8–C10": 1.4, "C10–C11": 1.51, "Rh1–O15": 2.04, "C10–O15": 1.29, "Rh1–C16": 1.97, "C16–O17": 1.19, "C18–O19": 1.18}, "bader_charge_e": -0.5, "bader_charges_e": {"Rh1": 0.6, "C2": 0.02, "C6": 0.76, "O7": -1.07, "C8": -0.05, "C10": 0.73, "C11": 0.02, "O15": -1.08, "C16": 0.81, "O17": -1.11, "C18": 0.83, "O19": -1.13}, "work_function_eV": {"the_layer_alone": 4.28, "with_it": 3.95}, "wavenumbers_cm-1": "226i 48 56 72 86 95 105 112 133 137 157 172 174 206 229 244 250 255 276 366 411 416 429 436 459 497 534 592 646 665 768 927 929 1001 1008 1013 1014 1179 1253 1342 1344 1378 1415 1418 1424 1437 1503 1530 1750 1828 2945 2949 3002 3007 3049 3050 3111", "to_the_nearest_spectators_Å": ["O19–H(l) 2.22", "O19–H(l) 2.31", "O19–H(l) 2.31"], "structure_Å": "Rh1 0.00 0.00 2.07; C2 0.06 -2.61 5.53; H3 -0.26 -2.50 6.57; H4 -0.42 -3.50 5.09; H5 1.15 -2.79 5.50; C6 -0.27 -1.41 4.69; O7 0.14 -1.49 3.48; C8 -0.97 -0.32 5.25; H9 -1.21 -0.38 6.32; C10 -1.43 0.80 4.55; C11 -2.14 1.90 5.29; H12 -1.44 2.75 5.41; H13 -2.49 1.59 6.28; H14 -2.99 2.27 4.69; O15 -1.27 1.02 3.29; C16 1.94 -0.26 1.85; O17 2.77 -0.15 2.69; C18 0.78 2.42 1.62; O19 1.09 2.73 2.71; Rh(s) 1.55 -0.65 -0.02; Rh(s) 0.16 1.72 0.00; Rh(s) -1.19 -0.64 -0.16; Rh(s) 1.53 4.04 -0.13; H(l) -0.06 4.53 3.31; H(l) 3.39 2.45 2.57; H(l) 1.70 4.74 1.74"}}, "notes": ["In RPBE the reactant lies above the free molecule at this structure, so barriers and rates from that state mean little there."], "run_times": ["a search for a fragment's layers with the learned potential PET-MAD (212 atoms): 8,177 s on 16 vCPUs (AMD EPYC).", "anneals by molecular dynamics, and relaxations with a learned potential, and not DFT (156 atoms): 129 s on one shared H100.", "relaxations with a learned potential, and not DFT (156 atoms): 2 s on one shared H100.", "rev-vdW-DF2 relaxation of a slab in our DFT code, 4 runs (156 atoms): 274 to 561 s each on 16 vCPUs (AMD EPYC).", "rev-vdW-DF2 single point on a slab in our DFT code, with a search for lower electronic states, 3 runs (156 to 175 atoms): 95 to 1,321 s each on 16 vCPUs (AMD EPYC).", "a search for a fragment's poses with the learned potential PET-MAD (119 atoms): 940 s on 16 vCPUs (AMD EPYC).", "a search for a step's saddles with the learned potential PET-MAD, 2 runs (119 to 175 atoms): 701 to 3,296 s each on 16 vCPUs (AMD EPYC, Intel Xeon).", "a search for a fragment's poses among spectators with the learned potential PET-MAD (175 atoms): 5,841 s on 16 vCPUs (Intel Xeon).", "rev-vdW-DF2 search for a saddle and its ends in our DFT code, with the learned potential PET-MAD choosing the steps (175 atoms): 1,546 s on 16 vCPUs (AMD EPYC).", "a run of our DFT code that needed more memory (156 atoms): 1,095 s on 16 vCPUs (AMD EPYC).", "rev-vdW-DF2 single point on a slab in our DFT code, with a search for lower electronic states (156 atoms): 807 s on 32 vCPUs (Intel Xeon).", "r²SCAN+rVV10 single point on a slab in our DFT code, with a search for lower electronic states, 2 runs (156 to 175 atoms): 454 to 503 s each on 16 vCPUs (AMD EPYC).", "optB88-vdW single point on a slab in our DFT code, with a search for lower electronic states, 2 runs (156 to 175 atoms): 144 to 146 s each on 16 vCPUs (AMD EPYC).", "RPBE single point on a slab in our DFT code, with a search for lower electronic states, 2 runs (156 to 175 atoms): 116 to 183 s each on 16 vCPUs (AMD EPYC, Intel Xeon).", "rev-vdW-DF2 force constants of an adsorbate by finite differences in our DFT code, 4 runs (175 atoms): 1,848 to 3,911 s each on 16 vCPUs (AMD EPYC, Intel Xeon)."]}